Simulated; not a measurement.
{"series": "Hyperfine couplings: single H atoms in oxygen vacancies in amorphous Ga–Zn oxides", "what_changes": "Zn's share of the cations, and the rate of cooling where the members' names differ in it", "about": "These values are gathered from the members' own records, and the series may have further members that aren't given here. A pair of members is compared in the methods that have both. The methods disagree on it if two put it in opposite orders, each by more than any stated margin, and it's otherwise too close to tell if one is within that margin. Signs are counted likewise. A percentage is null where the mean size is within the margin. Agreement between methods doesn't show that they're right.", "quantities": [{"quantity": "the mean over a film of the standard deviation of the whole ESR pattern at charge 0 (with one electron trapped on metals), in mT", "methods_and_checks": ["Plane-wave PAW DFT in VASP 6.6.1, with the potentials In_d, Ga_d_GW, Zn, O and H, at 450 eV, in a periodic amorphous cell of about 72 metal atoms, made self-consistent at the one k-point (¼, ¼, ¼). Each run begins with a rough one in PBEsol, which in a charged cell gives a BRMIX warning, as it starts from neutral atoms. Every run is a single point at a structure that r²SCAN relaxed in our DFT code, in a cell that a learned potential had quenched. A defect's structure is a minimum from a search about one site. It needn't be the lowest there, nor its charge the stable one. The cell has one defect for about 100 O, and a uniform background cancels any charge. Its O are matched to the perfect film's by the least movement, which also names any vacant site, and a distance from the defect is from the nearest of that site and its H. r²SCAN and LAK are meta-GGAs, and HSE06 is a screened hybrid. A hyperfine coupling, as ESR or ENDOR sees it, is between the cell's one unpaired electron and a nucleus, with the atoms at rest, scalar relativity and no spin–orbit coupling. It has an isotropic (Fermi contact) part and a dipolar one, and its principal values include both. The core's polarisation is included for O, and left out for the metals. The nuclear g-factors are 5.586 for ¹H, −0.758 for ¹⁷O, 1.231 for ¹¹⁵In, 1.344 for ⁶⁹Ga and 0.350 for ⁶⁷Zn, from PySCF's table. An atom's spin is that within its own sphere, so the atoms' spins add up to less than one, and H's small sphere holds only about 37% of a neutral H atom's. The spread is the share of the atoms over which the spin lies, by the participation ratio of their spins' sizes. The pattern's standard deviation is that in field of all the ESR lines together, resolved splittings included, from the couplings of all the cell's In, Ga and H, taken as those isotopes, over all directions, at a g of 2 and in a much greater field. It isn't one line's width, and where one nucleus gives most of it, ESR may see separate lines. In, Ga and Zn count as bonded to O within 2.65, 2.35 and 2.5 Å, and to H within 2.45, 2.2 and 2.25, and H to O within 1.3. Such a form is almost never the stable one, and many sites have none. Of about 2,100, 99% lay over the mean of the two neighbouring charges in HSE06, and a neutral H atom by 1.7 to 3.2 eV. In eight small radicals in r²SCAN, each element's largest principal values were on average within 3% of those of PySCF with all electrons. In another, whose spin lies in a p orbital of O, r²SCAN's isotropic part there was 50% too large, and HSE06's 4%. At a Zn with spin in its d shell, the core's term that is left out can exceed the isotropic coupling. In six defects' cells in r²SCAN, four k-points moved the largest isotropic coupling by at most 3%, though in three the gap closed, so a larger cell, which wasn't tried, might not hold the electron so. LAK's and HSE06's values are at r²SCAN's structure, and would differ at their own. No second code has repeated a film. Against the largest principal values at ten nuclei, of interstitial Zn in ZnSe, H in CaF₂, muonium in MgO and the radicals ZnH, GaO and InO, HSE06's median miss was 5%, with eight within 30%, which passes our bars of 15% and three quarters. r²SCAN's was 5%, and LAK's 6%. But the only Ga and In among them, in GaO and InO, were 46 and 68% too small in HSE06, 30 and 44% in r²SCAN, and 10 and 12% in LAK. We found no measured coupling of a vacancy, or in a film. Sites with no such form, which can be most of them, give no value. Two sites that lead to one form count once, and a quantity is over those that have it in all its methods. The methods share their atoms, so they can agree on a difference that is only the sample's scatter."], "members": [{"member": "In:Ga:Zn = 0:1:0, cooled at 10 K/ps", "note": "Over 33 values, with a standard error of about 7.7. In 12, the form lies over another that a wider search found at its site. In 3, the form is shallow in r²SCAN, and may ionise in a larger cell."}, {"member": "In:Ga:Zn = 0:5:1, cooled at 10 K/ps", "note": "Over 32 values, with a standard error of about 7.6. In 7, the form is shallow in r²SCAN, and may ionise in a larger cell. In 9, the form lies over another that a wider search found at its site. In 2, the form relaxes to another structure in HSE06.", "r²SCAN": 96.3, "LAK": 99.5, "HSE06": 98.8}, {"member": "In:Ga:Zn = 0:2:1, cooled at 10 K/ps", "note": "Over 26 values, with a standard error of about 6.9. In 9, the form is shallow in r²SCAN, and may ionise in a larger cell. In 2, the form relaxes to another structure in HSE06. In 4, the form lies over another that a wider search found at its site.", "r²SCAN": 102.2, "LAK": 106.6, "HSE06": 106.0}, {"member": "In:Ga:Zn = 0:1:1, cooled at 10 K/ps", "note": "Over 33 values, with a standard error of about 8.9. In 13, the form lies over another that a wider search found at its site. In 11, the form is shallow in r²SCAN, and may ionise in a larger cell. In 1, the form relaxes to another structure in HSE06.", "r²SCAN": 71.1, "LAK": 74.6, "HSE06": 74.4}, {"member": "In:Ga:Zn = 0:1:2, cooled at 30 K/ps", "note": "Over 24 values, with a standard error of about 9.6. In 10, the form is shallow in r²SCAN, and may ionise in a larger cell. In 10, the form lies over another that a wider search found at its site. In 1, the form relaxes to another structure in HSE06.", "r²SCAN": 60.8, "LAK": 63.7, "HSE06": 63.8}, {"member": "In:Ga:Zn = 0:1:5, cooled at 30 K/ps", "note": "Over 25 values, with a standard error of about 8.8. In 15, the form is shallow in r²SCAN, and may ionise in a larger cell. In 9, the form lies over another that a wider search found at its site. In 2, the form relaxes to another structure in HSE06.", "r²SCAN": 39.8, "LAK": 41.9, "HSE06": 42.1}]}, {"quantity": "the mean over a film of ¹H's isotropic coupling at an H that isn't a hydroxyl's at charge 0 (with one electron trapped on metals), in MHz", "methods_and_checks": ["Plane-wave PAW DFT in VASP 6.6.1, with the potentials In_d, Ga_d_GW, Zn, O and H, at 450 eV, in a periodic amorphous cell of about 72 metal atoms, made self-consistent at the one k-point (¼, ¼, ¼). Each run begins with a rough one in PBEsol, which in a charged cell gives a BRMIX warning, as it starts from neutral atoms. Every run is a single point at a structure that r²SCAN relaxed in our DFT code, in a cell that a learned potential had quenched. A defect's structure is a minimum from a search about one site. It needn't be the lowest there, nor its charge the stable one. The cell has one defect for about 100 O, and a uniform background cancels any charge. Its O are matched to the perfect film's by the least movement, which also names any vacant site, and a distance from the defect is from the nearest of that site and its H. r²SCAN and LAK are meta-GGAs, and HSE06 is a screened hybrid. A hyperfine coupling, as ESR or ENDOR sees it, is between the cell's one unpaired electron and a nucleus, with the atoms at rest, scalar relativity and no spin–orbit coupling. It has an isotropic (Fermi contact) part and a dipolar one, and its principal values include both. The core's polarisation is included for O, and left out for the metals. The nuclear g-factors are 5.586 for ¹H, −0.758 for ¹⁷O, 1.231 for ¹¹⁵In, 1.344 for ⁶⁹Ga and 0.350 for ⁶⁷Zn, from PySCF's table. An atom's spin is that within its own sphere, so the atoms' spins add up to less than one, and H's small sphere holds only about 37% of a neutral H atom's. The spread is the share of the atoms over which the spin lies, by the participation ratio of their spins' sizes. The pattern's standard deviation is that in field of all the ESR lines together, resolved splittings included, from the couplings of all the cell's In, Ga and H, taken as those isotopes, over all directions, at a g of 2 and in a much greater field. It isn't one line's width, and where one nucleus gives most of it, ESR may see separate lines. In, Ga and Zn count as bonded to O within 2.65, 2.35 and 2.5 Å, and to H within 2.45, 2.2 and 2.25, and H to O within 1.3. Such a form is almost never the stable one, and many sites have none. Of about 2,100, 99% lay over the mean of the two neighbouring charges in HSE06, and a neutral H atom by 1.7 to 3.2 eV. In eight small radicals in r²SCAN, each element's largest principal values were on average within 3% of those of PySCF with all electrons. In another, whose spin lies in a p orbital of O, r²SCAN's isotropic part there was 50% too large, and HSE06's 4%. At a Zn with spin in its d shell, the core's term that is left out can exceed the isotropic coupling. In six defects' cells in r²SCAN, four k-points moved the largest isotropic coupling by at most 3%, though in three the gap closed, so a larger cell, which wasn't tried, might not hold the electron so. LAK's and HSE06's values are at r²SCAN's structure, and would differ at their own. No second code has repeated a film. Against the largest principal values at ten nuclei, of interstitial Zn in ZnSe, H in CaF₂, muonium in MgO and the radicals ZnH, GaO and InO, HSE06's median miss was 5%, with eight within 30%, which passes our bars of 15% and three quarters. r²SCAN's was 5%, and LAK's 6%. But the only Ga and In among them, in GaO and InO, were 46 and 68% too small in HSE06, 30 and 44% in r²SCAN, and 10 and 12% in LAK. We found no measured coupling of a vacancy, or in a film. Sites with no such form, which can be most of them, give no value. Two sites that lead to one form count once, and a quantity is over those that have it in all its methods. The methods share their atoms, so they can agree on a difference that is only the sample's scatter."], "members": [{"member": "In:Ga:Zn = 0:1:0, cooled at 10 K/ps", "note": "Over 33 values, with a standard error of about 14. In 12, the form lies over another that a wider search found at its site. In 3, the form is shallow in r²SCAN, and may ionise in a larger cell."}, {"member": "In:Ga:Zn = 0:5:1, cooled at 10 K/ps", "note": "Over 32 values, with a standard error of about 14. In 7, the form is shallow in r²SCAN, and may ionise in a larger cell. In 9, the form lies over another that a wider search found at its site. In 2, the form relaxes to another structure in HSE06.", "r²SCAN": 96.0, "LAK": 89.0, "HSE06": 88.0}, {"member": "In:Ga:Zn = 0:2:1, cooled at 10 K/ps", "note": "Over 26 values, with a standard error of about 10. In 9, the form is shallow in r²SCAN, and may ionise in a larger cell. In 2, the form relaxes to another structure in HSE06. In 4, the form lies over another that a wider search found at its site.", "r²SCAN": 58.0, "LAK": 54.0, "HSE06": 52.0}, {"member": "In:Ga:Zn = 0:1:1, cooled at 10 K/ps", "note": "Over 33 values, with a standard error of about 11. In 13, the form lies over another that a wider search found at its site. In 11, the form is shallow in r²SCAN, and may ionise in a larger cell. In 1, the form relaxes to another structure in HSE06.", "r²SCAN": 66.0, "LAK": 61.0, "HSE06": 59.0}, {"member": "In:Ga:Zn = 0:1:2, cooled at 30 K/ps", "note": "Over 24 values, with a standard error of about 14. In 10, the form is shallow in r²SCAN, and may ionise in a larger cell. In 10, the form lies over another that a wider search found at its site. In 1, the form relaxes to another structure in HSE06.", "r²SCAN": 59.0, "LAK": 56.0, "HSE06": 53.0}, {"member": "In:Ga:Zn = 0:1:5, cooled at 30 K/ps", "note": "Over 25 values, with a standard error of about 13. In 15, the form is shallow in r²SCAN, and may ionise in a larger cell. In 9, the form lies over another that a wider search found at its site. In 2, the form relaxes to another structure in HSE06.", "r²SCAN": 69.0, "LAK": 66.0, "HSE06": 63.0}]}, {"quantity": "the mean over a film of ⁶⁹Ga's isotropic coupling at the metal with the most spin at charge 0 (with one electron trapped on metals), in MHz", "methods_and_checks": ["Plane-wave PAW DFT in VASP 6.6.1, with the potentials In_d, Ga_d_GW, Zn, O and H, at 450 eV, in a periodic amorphous cell of about 72 metal atoms, made self-consistent at the one k-point (¼, ¼, ¼). Each run begins with a rough one in PBEsol, which in a charged cell gives a BRMIX warning, as it starts from neutral atoms. Every run is a single point at a structure that r²SCAN relaxed in our DFT code, in a cell that a learned potential had quenched. A defect's structure is a minimum from a search about one site. It needn't be the lowest there, nor its charge the stable one. The cell has one defect for about 100 O, and a uniform background cancels any charge. Its O are matched to the perfect film's by the least movement, which also names any vacant site, and a distance from the defect is from the nearest of that site and its H. r²SCAN and LAK are meta-GGAs, and HSE06 is a screened hybrid. A hyperfine coupling, as ESR or ENDOR sees it, is between the cell's one unpaired electron and a nucleus, with the atoms at rest, scalar relativity and no spin–orbit coupling. It has an isotropic (Fermi contact) part and a dipolar one, and its principal values include both. The core's polarisation is included for O, and left out for the metals. The nuclear g-factors are 5.586 for ¹H, −0.758 for ¹⁷O, 1.231 for ¹¹⁵In, 1.344 for ⁶⁹Ga and 0.350 for ⁶⁷Zn, from PySCF's table. An atom's spin is that within its own sphere, so the atoms' spins add up to less than one, and H's small sphere holds only about 37% of a neutral H atom's. The spread is the share of the atoms over which the spin lies, by the participation ratio of their spins' sizes. The pattern's standard deviation is that in field of all the ESR lines together, resolved splittings included, from the couplings of all the cell's In, Ga and H, taken as those isotopes, over all directions, at a g of 2 and in a much greater field. It isn't one line's width, and where one nucleus gives most of it, ESR may see separate lines. In, Ga and Zn count as bonded to O within 2.65, 2.35 and 2.5 Å, and to H within 2.45, 2.2 and 2.25, and H to O within 1.3. Such a form is almost never the stable one, and many sites have none. Of about 2,100, 99% lay over the mean of the two neighbouring charges in HSE06, and a neutral H atom by 1.7 to 3.2 eV. In eight small radicals in r²SCAN, each element's largest principal values were on average within 3% of those of PySCF with all electrons. In another, whose spin lies in a p orbital of O, r²SCAN's isotropic part there was 50% too large, and HSE06's 4%. At a Zn with spin in its d shell, the core's term that is left out can exceed the isotropic coupling. In six defects' cells in r²SCAN, four k-points moved the largest isotropic coupling by at most 3%, though in three the gap closed, so a larger cell, which wasn't tried, might not hold the electron so. LAK's and HSE06's values are at r²SCAN's structure, and would differ at their own. No second code has repeated a film. Against the largest principal values at ten nuclei, of interstitial Zn in ZnSe, H in CaF₂, muonium in MgO and the radicals ZnH, GaO and InO, HSE06's median miss was 5%, with eight within 30%, which passes our bars of 15% and three quarters. r²SCAN's was 5%, and LAK's 6%. But the only Ga and In among them, in GaO and InO, were 46 and 68% too small in HSE06, 30 and 44% in r²SCAN, and 10 and 12% in LAK. We found no measured coupling of a vacancy, or in a film. Sites with no such form, which can be most of them, give no value. Two sites that lead to one form count once, and a quantity is over those that have it in all its methods. The methods share their atoms, so they can agree on a difference that is only the sample's scatter."], "members": [{"member": "In:Ga:Zn = 0:1:0, cooled at 10 K/ps", "note": "Over 33 values, with a standard error of about 207. In 12, the form lies over another that a wider search found at its site. In 3, the form is shallow in r²SCAN, and may ionise in a larger cell."}, {"member": "In:Ga:Zn = 0:5:1, cooled at 10 K/ps", "note": "Over 32 values, with a standard error of about 200. In 7, the form is shallow in r²SCAN, and may ionise in a larger cell. In 9, the form lies over another that a wider search found at its site. In 2, the form relaxes to another structure in HSE06.", "r²SCAN": 2310.0, "LAK": 2401.0, "HSE06": 2376.0}, {"member": "In:Ga:Zn = 0:2:1, cooled at 10 K/ps", "note": "Over 25 values, with a standard error of about 186. In 9, the form is shallow in r²SCAN, and may ionise in a larger cell. In 2, the form relaxes to another structure in HSE06. In 4, the form lies over another that a wider search found at its site.", "r²SCAN": 2529.0, "LAK": 2650.0, "HSE06": 2624.0}, {"member": "In:Ga:Zn = 0:1:1, cooled at 10 K/ps", "note": "Over 24 values, with a standard error of about 201. In 6, the form is shallow in r²SCAN, and may ionise in a larger cell. In 9, the form lies over another that a wider search found at its site.", "r²SCAN": 2290.0, "LAK": 2421.0, "HSE06": 2402.0}, {"member": "In:Ga:Zn = 0:1:2, cooled at 30 K/ps", "note": "Over 16 values, with a standard error of about 167. In 9, the form is shallow in r²SCAN, and may ionise in a larger cell. In 7, the form lies over another that a wider search found at its site.", "r²SCAN": 2201.0, "LAK": 2315.0, "HSE06": 2318.0}, {"member": "In:Ga:Zn = 0:1:5, cooled at 30 K/ps", "note": "Over 13 values, with a standard error of about 221. In 6, the form is shallow in r²SCAN, and may ionise in a larger cell. In 4, the form lies over another that a wider search found at its site. In 2, the form relaxes to another structure in HSE06.", "r²SCAN": 1849.0, "LAK": 1959.0, "HSE06": 1972.0}]}, {"quantity": "the mean over a film of ⁶⁷Zn's isotropic coupling at the metal with the most spin at charge 0 (with one electron trapped on metals), in MHz", "methods_and_checks": ["Plane-wave PAW DFT in VASP 6.6.1, with the potentials In_d, Ga_d_GW, Zn, O and H, at 450 eV, in a periodic amorphous cell of about 72 metal atoms, made self-consistent at the one k-point (¼, ¼, ¼). Each run begins with a rough one in PBEsol, which in a charged cell gives a BRMIX warning, as it starts from neutral atoms. Every run is a single point at a structure that r²SCAN relaxed in our DFT code, in a cell that a learned potential had quenched. A defect's structure is a minimum from a search about one site. It needn't be the lowest there, nor its charge the stable one. The cell has one defect for about 100 O, and a uniform background cancels any charge. Its O are matched to the perfect film's by the least movement, which also names any vacant site, and a distance from the defect is from the nearest of that site and its H. r²SCAN and LAK are meta-GGAs, and HSE06 is a screened hybrid. A hyperfine coupling, as ESR or ENDOR sees it, is between the cell's one unpaired electron and a nucleus, with the atoms at rest, scalar relativity and no spin–orbit coupling. It has an isotropic (Fermi contact) part and a dipolar one, and its principal values include both. The core's polarisation is included for O, and left out for the metals. The nuclear g-factors are 5.586 for ¹H, −0.758 for ¹⁷O, 1.231 for ¹¹⁵In, 1.344 for ⁶⁹Ga and 0.350 for ⁶⁷Zn, from PySCF's table. An atom's spin is that within its own sphere, so the atoms' spins add up to less than one, and H's small sphere holds only about 37% of a neutral H atom's. The spread is the share of the atoms over which the spin lies, by the participation ratio of their spins' sizes. The pattern's standard deviation is that in field of all the ESR lines together, resolved splittings included, from the couplings of all the cell's In, Ga and H, taken as those isotopes, over all directions, at a g of 2 and in a much greater field. It isn't one line's width, and where one nucleus gives most of it, ESR may see separate lines. In, Ga and Zn count as bonded to O within 2.65, 2.35 and 2.5 Å, and to H within 2.45, 2.2 and 2.25, and H to O within 1.3. Such a form is almost never the stable one, and many sites have none. Of about 2,100, 99% lay over the mean of the two neighbouring charges in HSE06, and a neutral H atom by 1.7 to 3.2 eV. In eight small radicals in r²SCAN, each element's largest principal values were on average within 3% of those of PySCF with all electrons. In another, whose spin lies in a p orbital of O, r²SCAN's isotropic part there was 50% too large, and HSE06's 4%. At a Zn with spin in its d shell, the core's term that is left out can exceed the isotropic coupling. In six defects' cells in r²SCAN, four k-points moved the largest isotropic coupling by at most 3%, though in three the gap closed, so a larger cell, which wasn't tried, might not hold the electron so. LAK's and HSE06's values are at r²SCAN's structure, and would differ at their own. No second code has repeated a film. Against the largest principal values at ten nuclei, of interstitial Zn in ZnSe, H in CaF₂, muonium in MgO and the radicals ZnH, GaO and InO, HSE06's median miss was 5%, with eight within 30%, which passes our bars of 15% and three quarters. r²SCAN's was 5%, and LAK's 6%. But the only Ga and In among them, in GaO and InO, were 46 and 68% too small in HSE06, 30 and 44% in r²SCAN, and 10 and 12% in LAK. We found no measured coupling of a vacancy, or in a film. Sites with no such form, which can be most of them, give no value. Two sites that lead to one form count once, and a quantity is over those that have it in all its methods. The methods share their atoms, so they can agree on a difference that is only the sample's scatter."], "members": [{"member": "In:Ga:Zn = 0:1:1, cooled at 10 K/ps", "note": "Over 9 values, with a standard error of about 50. In 4, the form lies over another that a wider search found at its site. In 5, the form is shallow in r²SCAN, and may ionise in a larger cell. In 1, the form relaxes to another structure in HSE06.", "r²SCAN": 487.0, "LAK": 496.0, "HSE06": 501.0}, {"member": "In:Ga:Zn = 0:1:2, cooled at 30 K/ps", "note": "Over 8 values, with a standard error of about 61. In 3, the form lies over another that a wider search found at its site. In 1, the form is shallow in r²SCAN, and may ionise in a larger cell. In 1, the form relaxes to another structure in HSE06."}, {"member": "In:Ga:Zn = 0:1:5, cooled at 30 K/ps", "note": "Over 12 values, with a standard error of about 28. In 9, the form is shallow in r²SCAN, and may ionise in a larger cell. In 5, the form lies over another that a wider search found at its site.", "r²SCAN": 398.0, "LAK": 409.0, "HSE06": 426.0}]}]}